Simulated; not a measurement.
{"formula": "Cs3Sb", "space_group": "Fm-3m", "property": "quasiparticle band gap", "method": {"name": "G₀W₀ from r²SCAN, without phonons or spin–orbit coupling, but for the values that name the coupling", "program": "dft", "known_error": "In our tests on 16 semiconductors with heavy atoms, none an oxide, G₀W₀ from r²SCAN missed the measured band gap by 0.2 eV on average without spin–orbit coupling, and by 0.13 with it."}, "notes": ["For the gap with spin–orbit coupling, each band edge is moved as the coupling moves it in r²SCAN.", "The DFT code gives the quasiparticle levels, and our own scripts extrapolate them in plane waves and k-points and interpolate them onto a denser mesh of k-points."], "structure": {"cell": {"a": 9.084}, "sites": [["Cs", "4a", 0, 0, 0], ["Cs", "8c", 0.25, 0.25, 0.25], ["Sb", "4b", 0.5, 0.5, 0.5]], "relaxed_in": "r²SCAN+rVV10", "starting_structure": "a calculated one from the Materials Project"}, "values": {"band_gap_eV": 1.87, "gap_type": "indirect", "valence_top_at": "X", "conduction_bottom_at": "Γ", "least_direct_gap_eV": 2.16, "least_direct_gap_at": "X", "numerical_error_eV": 0.07, "quasiparticle_weight_at_valence_top": 0.74, "quasiparticle_weight_at_conduction_bottom": 0.78, "gap_between_the_same_states_in_r²SCAN_eV": 1.46, "gap_between_the_same_states_with_bare_exchange_eV": 6.1, "band_gap_with_spin_orbit_eV": 1.77, "least_direct_gap_with_spin_orbit_eV": 2.05}, "measured": ["Measured: band gap 1.6 eV (DO3).", "Measured on Cs3Sb (alloy, Fd-3m): band gap 1.6 eV (300 K)."], "ground_state": {"method": "r²SCAN+rVV10", "program": "dft", "energy_above_hull_meV_per_atom": 5, "band_gap_eV": 1.33, "band_gap_with_spin_orbit_eV": 1.23, "magnetic_order": "none"}, "notes_on_the_results": {"notes": ["G₀W₀ starts from r²SCAN without rVV10, whose gap on this structure is 1.36 eV.", "On 125 k-points, with the screening and the empty bands cut off at 100 eV, G₀W₀'s gap is an unconverged 1.85 eV. Extrapolating the mesh, from 64 and 125 points, changes that by +0.01 eV. Extrapolating the basis, by runs with harder PAW files and cutoffs of up to 260 eV on a coarser mesh, and by a remainder that is fitted to higher cutoffs in small cells, changes it by +0.02 eV. An edge lies between the mesh's points, where the correction is interpolated. The numerical error is about ±0.07 eV, mostly from the basis.", "The remaining notes are on the crystal's structure and ground state.", "The crystal lies 5 meV per atom above another structure of this formula, one from our own calculations in space group Pmmn."]}, "run_times": {"this_property": ["G₀W₀@r²SCAN quasiparticle energies with their ground state, 6 runs (4 atoms): from 5 s (4 k-points, 447 bands, 100 eV screening cutoff) to 51 s (4 k-points, 1,808 bands, 260 eV screening cutoff) on 4 vCPUs (Intel Xeon), summing to 2.6 min.", "r²SCAN+rVV10 single point with band energies (4 atoms, 4×4×4 k-mesh, bands at 13 k-points): 7 s on 4 vCPUs (Intel Xeon).", "r²SCAN single point, 2 runs (4 atoms): 5 s (4×4×4 k-mesh) and 6 s (6×6×6 k-mesh) on 4 vCPUs (AMD EPYC).", "r²SCAN single point with band energies, 2 runs (4 atoms, 4×4×4 k-mesh): 5 s (bands at 12 k-points) and 6 s (bands at 32 k-points) on 4 vCPUs (AMD EPYC).", "r²SCAN+SOC single point with band energies (4 atoms, 4×4×4 k-mesh, with a search for the band edges over many further k-points): 3 s on 16 vCPUs (AMD EPYC).", "Together these used 13 vCPU-minutes."]}}